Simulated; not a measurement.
{"molecule": "Hf(GeH3)Cl3", "what": "The cross section and rate for the ionisation of trichloro(germyl)hafnium by electrons, with its polarisability, in the gas", "formula": "H3Cl3GeHf", "ligands": {"GeH3": "germyl"}, "about": "Each species is calculated as one molecule in vacuum, in its lowest form found. Molecules are chosen to fill series, and some have never been made.", "series": ["The ions of M(GeH3)Cl3, in the gas", "The ions of HfCl3X, in the gas"], "method": {"structure": "The lowest form found of the neutral, a singlet, from starts that the learned potential OrbMol-v2 proposed. It was relaxed in ωB97X-D3(BJ), in PySCF.", "cross_section": "The binary-encounter-Bethe (BEB) model of Kim and Rudd (Phys. Rev. A 50, 3954), a formula with no fitted constant, on the binding and kinetic energies of Hartree–Fock orbitals from PySCF 2.15.1. Those are in def2-TZVP. The level with the largest share (97%) of the orbital that ωB97X-D3(BJ)'s ion lacks is moved to ωB97M-V's vertical ionisation energy, as is any that lies above that, and the others keep Hartree–Fock's energies, which are often too deep. The rates depend strongly on those levels, so they're rougher than the peak. It's the total over all the ions that a collision gives, but leaves out excitation followed by autoionisation. Orbitals of like energies are listed together. Atoms beyond Ne have that basis uncontracted, and SBKJC core potentials, after Huo and Kim (Chem. Phys. Lett. 319, 576). Ionisation from those cores is left out.", "on_G₀W₀'s_levels": "The same sum, on ωB97X-D3(BJ)'s orbitals in that basis, with their binding energies from PySCF's G₀W₀ (density-fitted, by analytic continuation), and with no level moved. Each estimates a band of the photoelectron spectrum, without spin–orbit coupling, though beyond about 20 eV a real band often breaks up into satellites. Levels that DFT puts deeper than 40 eV only keep DFT's energies, and are marked so. A level's make-up is Löwdin's, in the free atoms' orbitals.", "dipole_and_polarisability": "ωB97M-V without its VV10 term, in PySCF, with all electrons in x2c-TZVPPall and diffuse functions. The polarisability is the electronic part alone, from the dipole in small static fields."}, "checks_against_measurements": ["On 1 measured peak cross section of a transition metal's compound, BEB on Hartree–Fock's levels is off by 0.30 Å² (2.0%), but that is too few to judge. BEB on G₀W₀'s levels is off by 9.7%.", "The rates, and the cross sections away from the peak, aren't checked.", "On 23 measured first photoelectron bands of transition metals' compounds (mostly closed shells), G₀W₀ is off by a mean of 0.25 eV (2.6%) and at most 0.7 eV, which passes the limit of 5% that was set beforehand. Their deeper levels aren't checked.", "On 16 measured polarisabilities (of hydrides, halides, three metallocenes and OsO4), ωB97M-V is off by a mean of 0.31 Å³ (3.6%), which passes the limit of 6% that was set beforehand, as do its trends. It had no case like this one, so this counts as unchecked."], "vertical_ionisation_energy_eV": {"ωB97M-V": 9.72, "PBE0-D3(BJ)": 9.6, "r²SCAN-D4": 9.52, "B2GP-PLYP-D3(BJ)": 9.66, "CCSD(T)": 9.73}, "Hartree–Fock_orbitals_[binding_eV,kinetic_eV,electrons]": [[10.3, 17.6, 2, "moved to the ionisation energy"], [12.7, 14.6, 4], [13.1, 23.5, 2], [13.5, 21.7, 6], [13.9, 22.1, 4], [14.6, 25.8, 4], [15.3, 23.5, 2], [20.0, 9.0, 2], [29.8, 15.9, 6], [47.2, 43.1, 6], [83.9, 33.2, 2]], "BEB_cross_section_Å²": {"10 eV": 0.0525, "12 eV": 0.449, "15 eV": 2.16, "20 eV": 6.64, "30 eV": 12.3, "50 eV": 16.3, "70 eV": 16.9, "100 eV": 16.1, "200 eV": 12.4, "500 eV": 7.08, "1000 eV": 4.24}, "its_peak": {"eV": 68, "Å²": 16.9}, "BEB_rate_coefficient_for_Maxwellian_electrons_m³_per_s": {"kT = 2 eV": {"value": 3.4e-16, "with_the_methods'_highest_and_lowest_ionisation_energies": [3.4e-16, 3.7e-16]}, "kT = 3 eV": {"value": 3.2e-15, "with_the_methods'_highest_and_lowest_ionisation_energies": [3.2e-15, 3.3e-15]}, "kT = 5 eV": {"value": 2.3e-14, "with_the_methods'_highest_and_lowest_ionisation_energies": [2.3e-14, 2.3e-14]}, "kT = 10 eV": {"value": 1.2e-13, "with_the_methods'_highest_and_lowest_ionisation_energies": [1.2e-13, 1.2e-13]}}, "on_G₀W₀'s_levels": {"G₀W₀_levels_[binding_eV,kinetic_eV,electrons,make-up]": [[9.8, 18.0, 2, "52% Ge 4p, 22% Hf 5d"], [12.0, 15.3, 4, "50% H 1s, 34% Ge 4p"], [12.3, 23.9, 2, "100% Cl 3p"], [12.7, 21.7, 6, "86% Cl 3p"], [13.0, 22.5, 4, "85% Cl 3p"], [13.6, 25.9, 4, "81% Cl 3p"], [14.2, 23.5, 2, "83% Cl 3p"], [18.0, 9.0, 2, "55% Ge 4s, 38% H 1s"], [25.1, 15.9, 6, "89% Cl 3s"], [42.9, 43.1, 6, "98% Hf 5p", "DFT's"], [75.2, 33.6, 2, "98% Hf 5s", "DFT's"]], "BEB_cross_section_Å²": {"10 eV": 0.0445, "12 eV": 0.433, "15 eV": 3.12, "20 eV": 8.14, "30 eV": 14.3, "50 eV": 18.5, "70 eV": 19.0, "100 eV": 17.9, "200 eV": 13.6, "500 eV": 7.73, "1000 eV": 4.62}, "its_peak": {"eV": 65, "Å²": 19.0}, "BEB_rate_coefficient_for_Maxwellian_electrons_m³_per_s": {"kT = 2 eV": 4.4e-16, "kT = 3 eV": 4e-15, "kT = 5 eV": 2.8e-14, "kT = 10 eV": 1.4e-13}, "agreement": "Its first level, at 9.76 eV, is within 1% of ωB97M-V's vertical ionisation energy. Its peak is 12% above that on Hartree–Fock's levels, and its rate at kT = 3 eV is 27% above theirs."}, "in_ωB97M-V": {"dipole_moment_D": 0.76, "mean_polarisability_Å³": 17.6}, "atoms_in_ωB97X-D3(BJ)_Å": "Hf 0.000 0.000 0.000; Ge -1.731 0.736 1.938; H -1.002 1.147 3.229; H -2.595 1.935 1.509; H -2.697 -0.403 2.310; Cl 1.314 1.876 -0.327; Cl 1.140 -1.801 0.899; Cl -1.345 -0.540 -1.804", "run_times": ["ωB97X-D3(BJ) relaxations of a neutral species, with its vibrations, and its single points in four functionals and with spin–orbit coupling, and its ions at that structure, its Hartree–Fock orbitals and its dipole in small fields, in PySCF (8 atoms): 626 s on 8 vCPUs (AMD EPYC).", "ωB97X-D3(BJ) single points of a neutral and its cation, with the neutral's Hartree–Fock orbitals and G0W0 levels, in PySCF (8 atoms): 99 s on 8 vCPUs (Intel Xeon)."]}